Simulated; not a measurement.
{"formula": "Ba2FePaS5", "space_group": "Cmc2_1", "property": "electric field gradients and quadrupole couplings", "method": {"name": "r²SCAN+rVV10", "program": "dft", "known_error": "In our tests on 74 crystals, none a known magnet or with a U, 83 quadrupole couplings lay typically 10% from the measured ones, but small ones can be far off, and in four salts with nearly degenerate d orbitals Fe's Mössbauer splittings were mostly 1.6 to 3 times too large."}, "notes": ["The gradients are for atoms at rest. Vzz is the tensor's principal value of largest size. A coupling is the size of eQVzz/h, for the isotope's tabulated quadrupole moment Q (Stone, IAEA, INDC(NDS)-0833, 2021). A site's number counts its element's sites in the structure's order.", "Spin–orbit coupling is left out, which can move the gradients at and beside Pa. In our tests it moved some heavy elements' by next to nothing, and Bi's in Bi₂Se₃ by over half.", "The gradients are those of the magnetic state, whose order, uneven filling of the orbitals or slight distortion can give a site a gradient or an asymmetry that the structure's symmetry forbids. Where it makes a site's atoms differ, the largest is given. An NQR line leaves out the hyperfine field of that order, which would split it.", "The remaining notes are on the crystal's structure and ground state.", "Few compounds of Pa have been made, so a missing competing phase is likelier than usual.", "Without a U, the gap in r²SCAN+rVV10 of a compound with moments on an open d shell can be several times too narrow.", "r²SCAN+rVV10 can choose the wrong magnetic order, or give one to a crystal that really has none.", "r²SCAN puts the magnetic metals Cr, Fe and Co too low in energy beside many of their compounds, so this crystal's energy above the hull may be too high."], "caution": "Some of these results are doubtful; see the notes after them.", "structure": {"cell": {"a": 4.078, "b": 17.461, "c": 12.866}, "sites": [["Ba", "4a", 0, 0.117, 0], ["Ba", "4a", 0, 0.1208, 0.355], ["Fe", "4a", 0, 0.4389, 0.251], ["Pa", "4a", 0, 0.188, 0.6718], ["S", "4a", 0, 0.0359, 0.6676], ["S", "4a", 0, 0.3032, 0.0306], ["S", "4a", 0, 0.3096, 0.3142], ["S", "4a", 0, 0.3389, 0.6771], ["S", "4a", 0, 0.4973, 0.41]], "relaxed_in": "r²SCAN+rVV10", "starting_structure": "a calculated one from the Alexandria database"}, "values": {"sites": {"Ba1": {"Vzz_1e21_V_per_m2": -8.35, "asymmetry": 0.62, "isotope": "137Ba", "quadrupole_coupling_size_MHz": 47.6, "highest_NQR_line_MHz": 25.3}, "Ba2": {"Vzz_1e21_V_per_m2": 6.25, "asymmetry": 0.35, "isotope": "137Ba", "quadrupole_coupling_size_MHz": 35.7, "highest_NQR_line_MHz": 18.2}, "Fe": {"Vzz_1e21_V_per_m2": -6.43, "asymmetry": 0.98}, "Pa": {"Vzz_1e21_V_per_m2": null}, "S1": {"Vzz_1e21_V_per_m2": -4.34, "asymmetry": 0.89, "Vzz_axis": "along b", "isotope": "33S", "quadrupole_coupling_size_MHz": 7.29, "highest_NQR_line_MHz": 4.1}, "S2": {"Vzz_1e21_V_per_m2": -1.57, "asymmetry": 0.27, "Vzz_axis": "along b", "isotope": "33S", "quadrupole_coupling_size_MHz": 2.63, "highest_NQR_line_MHz": 1.33}, "S3": {"Vzz_1e21_V_per_m2": 2.58, "asymmetry": 0.47, "Vzz_axis": "towards a neighbouring Fe", "isotope": "33S", "quadrupole_coupling_size_MHz": 4.33, "highest_NQR_line_MHz": 2.24}, "S4": {"Vzz_1e21_V_per_m2": 1.44, "asymmetry": 0.27, "Vzz_axis": "at 84° to its shortest bond (to Pa)", "isotope": "33S", "quadrupole_coupling_size_MHz": 2.42, "highest_NQR_line_MHz": 1.23}, "S5": {"Vzz_1e21_V_per_m2": 2.92, "asymmetry": 0.21, "Vzz_axis": "at 13° to its shortest bond (to Fe)", "isotope": "33S", "quadrupole_coupling_size_MHz": 4.91, "highest_NQR_line_MHz": 2.47}}}, "ground_state": {"method": "r²SCAN+rVV10", "program": "dft", "energy_above_hull_meV_per_atom": 29, "magnetic_order": "antiferromagnetic"}, "notes_on_the_results": {"notes": ["In 10²¹ V/m², Vzz comes out as +30.3 (asymmetry 0.52) at Pa. That isn't given as a value, since the f shell may be partly filled, and this calculation can't be relied on for which of its orbitals are filled.", "By Löwdin's projections, S1's p orbital along the axis of Vzz holds 1.57 electrons, and the two across it 1.55 each on average; S3's p orbital along the axis of Vzz holds 1.53 electrons, and the two across it 1.53 each on average; S5's p orbital along the axis of Vzz holds 1.60 electrons, and the two across it 1.61 each on average. These counts move charge from anions to cations, so they compare only between sites with like neighbours, and to about 0.03 electron. In our tests an imbalance of under 0.2 electron followed the gradient poorly.", "Where the asymmetry is near 1, Vzz's sign and axis say little.", "The remaining notes are on the crystal's structure and ground state.", "The ground state's band edges weren't searched for again with spin–orbit coupling, so its gap with that may be too wide."]}, "run_times": {"this_property": ["r²SCAN+rVV10 single point with electric field gradients (36 atoms, 48 k-points, spin-polarised): 3.6 min on 16 vCPUs (Intel Xeon).", "r²SCAN+rVV10 single point (36 atoms, 48 k-points, spin-polarised): 3.3 min on 16 vCPUs (Intel Xeon).", "Together these used 1.8 vCPU-hours."]}}